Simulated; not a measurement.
{"formula": "ScPd6Ag", "space_group": "P4/mmm", "property": "relaxed structure and formation energy", "method": {"name": "r²SCAN", "program": "dft", "known_error": "On alloys and other crystals with few anions or none in our tests, it missed measured formation enthalpies by 0.05 eV per atom and volumes by 1.5% on average. Its competing phases and elements may have used any of our builds. Put on one zero, their energies agreed within 0.13 meV per atom in nine of ten, but about one magnetic run in fifty ended in another state."}, "notes": ["A learned potential took the relaxation's first steps, and DFT finished it. No distortion of lower symmetry was looked for, except any that an order of spins or orbitals brings, so the crystal may be unstable against one.", "The hull is built from a list of measured and predicted phases of these elements, in the same method. Most of those were relaxed by a learned potential and then loosely by DFT, which in a few left the potential's cell as it was.", "In our tests the cohesive energies of 22 transition metals missed by 0.4 eV per atom on average, and a compound carries its elements' errors in proportion.", "The states at the Fermi level are averaged over about 0.1 eV.", "A label such as Pd1 counts that element's sites, in the structure's order.", "The formation energy is relative to hcp Sc (ferromagnetic in r²SCAN, unlike the real metal; the moments lower that metal by about 40 meV per Sc atom), fcc Pd (ferromagnetic in r²SCAN, unlike the real metal; the moments lower that metal by about 10 meV per Pd atom) and fcc Ag.", "Our list of phases has no other structure of this formula, so none was compared."], "structure": {"cell": {"a": 3.959, "c": 7.963}, "sites": [["Sc", "1a", 0, 0, 0], ["Pd", "1c", 0.5, 0.5, 0], ["Pd", "1d", 0.5, 0.5, 0.5], ["Pd", "4i", 0, 0.5, 0.2476], ["Ag", "1b", 0, 0, 0.5]], "relaxed_in": "r²SCAN", "before_relaxation": {"source": "a calculated one from the Alexandria database", "space_group": "P4/mmm", "cell": {"a": 3.993, "c": 8.069}, "sites": [["Sc", "1a", 0, 0, 0], ["Pd", "1c", 0.5, 0.5, 0], ["Pd", "1d", 0.5, 0.5, 0.5], ["Pd", "4i", 0, 0.5, 0.2471], ["Ag", "1b", 0, 0, 0.5]]}}, "values": {"formation_energy_eV_per_atom": -0.451, "energy_above_hull_meV_per_atom": 24, "cohesive_energy_eV_per_atom": 4.39, "band_gap_eV": 0.0, "states_at_fermi_level_per_eV_per_atom": 0.82, "unenhanced_sommerfeld_coefficient_mJ_per_K2_per_mol_of_atoms": 1.92, "density_g_per_cm3": 10.53, "volume_Å3_per_atom": 15.6, "magnetic_order": "none", "dimensions_of_bonding": 3, "is_polar": false, "nearest_neighbours_Å": {"Pd–Pd": 2.79, "Sc–Pd": 2.79, "Pd–Ag": 2.8}, "neighbours": {"Sc": "12 Pd (8 at 2.79 and 4 at 2.80 Å) [cuboctahedron]", "Pd1": "8 Pd at 2.79 Å and 4 Sc at 2.80 Å [cuboctahedron]", "Pd2": "4 Ag at 2.80 Å and 8 Pd at 2.82 Å [cuboctahedron]", "Pd3": "2 Sc at 2.79 Å, 8 Pd (2 at 2.79, 4 at 2.80 and 2 at 2.82 Å) and 2 Ag at 2.82 Å [cuboctahedron]", "Ag": "12 Pd (4 at 2.80 and 8 at 2.82 Å) [cuboctahedron]"}, "shortest_distances_of_other_pairs_Å": {"Sc–Sc": 3.96, "Ag–Ag": 3.96, "Sc–Ag": 3.98}, "lowest_mixture_of_other_formulas": [{"formula": "ScPd5", "space_group": "Cmmm", "share_of_atoms": 0.75, "formation_energy_eV_per_atom": -0.607, "structure_is_from": "OQMD"}, {"formula": "PdAg", "space_group": "R-3m", "share_of_atoms": 0.25, "formation_energy_eV_per_atom": -0.076, "structure_is_from": "the Materials Project"}], "energy_above_that_mixture_meV_per_atom": 24}, "notes_on_the_results": {"notes": ["No lower state came from starting with parallel or opposed spins."]}, "run_times": {"relaxation_and_ground_state": ["The learned potential PET-MAD, first guess at the structure, which DFT may not use (8 atoms): 11 s on 4 vCPUs (AMD EPYC).", "r²SCAN single point, 11 runs (8 atoms): from 7 s (294 k-points, light settings) to 18 s (294 k-points, spin-polarised, light settings) on 4 vCPUs (AMD EPYC), summing to 2.6 min.", "r²SCAN relaxation (8 atoms, 294 k-points, 7 steps): 18 s on 4 vCPUs (AMD EPYC).", "r²SCAN relaxation (8 atoms, 810 k-points, 5 steps): 12 s on 16 vCPUs (AMD EPYC).", "r²SCAN single point with band energies (8 atoms, 384 k-points, bands at 178 k-points): 15 s on 4 vCPUs (AMD EPYC).", "Together these used 16 vCPU-minutes."]}}